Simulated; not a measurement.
{"formula": "Sb2S3", "space_group": "Pnma", "property": "a dopant's or impurity's charge states, levels and formation energy", "of": {"defect": "Be on Sb's site", "site": ["Sb", "4c", 0.029, 0.25, 0.1735]}, "series": ["Guests on Sb's site in Sb2S3 (Pnma)", "Be on Sb's site in different crystals"], "results": {"r²SCAN+rVV10": {"method": {"name": "r²SCAN+rVV10 supercell at one k-point, searched from several starting structures in PBEsol, corrected for its size, and set against HSE06's band edges, with the energies of the states that are stable or nearly so from a larger supercell of 120 atoms at four k-points", "program": "VASP 6.6.1 for the supercells and the alignment of the band edges, and our DFT code for the host's permittivities, gap in HSE06 and competing phases, with our own scripts for the search, the relaxations and the size correction", "known_error": "As it's run here, 23 levels of single acceptors were 0.20 eV from measured ones on average, or 48% of their mean depth, and mostly too deep. It gave no value for 1 more, which may be the harder ones. The tests of the method as it's run here weren't blind: the calculation, and our rules for which values count, were refined after results on those cases had been seen, though nothing was fitted to them. With earlier builds and no larger supercell, a blind test missed our pass mark on 15 acceptors, whose depths were 0.20 eV from measured ones on average (75% of the mean depth), and mostly too large. Formation energies were checked only for 8 interstitial 3d metals in Si, and were 0.43 eV (16%) from measured ones on average, and mostly too low.", "formation_energies": "They are VASP's, all shifted by under 0.01 eV, which is our DFT code's difference from it on single points at a charge of −1, each with its own elements. That is because VASP's PAW files here are lighter."}, "values": {"host_band_gap_in_HSE06_eV": 1.83, "stable_charges": [1, -1], "transition_levels": [{"charges": "+1/-1", "above_valence_band_eV": 0.65, "below_conduction_band_eV": 1.17}], "formation_energy_with_fermi_level_at_valence_band_top_eV": {"+1": 0.54, "-1": 1.85}, "formation_energy_with_fermi_level_in_mid_gap_eV": 0.94, "growth_for_these_energies": {"favours_the_defect": "most", "chemical_potentials_from_elements_at_0_K_eV": {"Be": -2.47, "Sb": -0.8}, "in_equilibrium_with": ["elemental S", "solid BeS from the Materials Project"]}}, "bader_charges": {"method": "Bader's partition of r²SCAN+rVV10's density in our DFT code, on VASP's structures and spins, in units of e. They are usually much smaller than formal charges.", "by_the_cell's_charge": {"+1": {"guest": 1.68, "atom_that_it_replaces": 1.28, "nearest_neighbours": [{"element": "S", "count": 4, "mean_charge": -0.94, "in_the_perfect_crystal": -0.86}]}, "−1": {"guest": 1.68, "atom_that_it_replaces": 1.28, "nearest_neighbours": [{"element": "S", "count": 3, "mean_charge": -1.16, "in_the_perfect_crystal": -0.85}]}}}, "second_code": {"method": "Our DFT code repeated the stable states in r²SCAN+rVV10 as single points on VASP's structures and spins, with its own PAW files and its own energies of the elements. It then searched each for a lower electronic state, with the spin free and the atoms held. The structures, the band edges, any change in a larger supercell and any hydrogen-like estimate are taken from the first calculation, so those aren't checked.", "levels_above_valence_band": {"(+1/−1)": {"VASP_eV": 0.65, "dft_eV": 0.65, "difference_as_percent_of_the_gap": 0.0}}, "formation_energy_from_the_elements_in_mid_gap": {"VASP_eV": -0.74, "dft_eV": -0.74, "difference_as_percent": 0.5}, "search_by_charge": {"+1": "It found no state more than 0.05 eV lower.", "−1": "It found no state more than 0.05 eV lower."}}}, "HSE06": {"method": {"name": "HSE06 supercell at one k-point, with the atoms relaxed from where r²SCAN+rVV10 left them after a search in PBEsol, and corrected for its size, with r²SCAN+rVV10's changes of energy in a larger supercell of 120 atoms at four k-points", "program": "Our DFT code, after the semilocal runs in VASP 6.6.1, with our own scripts for the search, the relaxations and the size correction", "known_error": "As it's run here, 22 levels of single acceptors were 0.12 eV from measured ones on average, or 29% of their mean depth. It gave no value for 2 more, which may be the harder ones. The tests of the method as it's run here weren't blind: the calculation, and our rules for which values count, were refined after results on those cases had been seen, though nothing was fitted to them."}, "values": {"host_band_gap_eV": 1.84, "stable_charges": [1, -1], "transition_levels": [{"charges": "+1/-1", "above_valence_band_eV": 0.74, "below_conduction_band_eV": 1.1}]}}, "DD-RSH-CAM": {"method": {"name": "DD-RSH-CAM supercell at one k-point, with the atoms relaxed from where r²SCAN+rVV10 left them after a search in PBEsol, and corrected for its size, with r²SCAN+rVV10's changes of energy in a larger supercell of 120 atoms at four k-points", "program": "Our DFT code, after the semilocal runs in VASP 6.6.1, with our own scripts for the search, the relaxations and the size correction", "known_error": "As it's run here, 20 levels of single acceptors were 0.53 eV from measured ones on average, or 122% of their mean depth, and mostly too deep. We count that as a miss. It gave no value for 4 more, which may be the harder ones. The tests of the method as it's run here weren't blind: the calculation, and our rules for which values count, were refined after results on those cases had been seen, though nothing was fitted to them."}, "values": {"host_band_gap_eV": 1.81, "stable_charges": [1, -1], "transition_levels": [{"charges": "+1/-1", "above_valence_band_eV": 0.73, "below_conduction_band_eV": 1.09}]}}}, "agreement": "The functionals r²SCAN+rVV10, HSE06 and DD-RSH-CAM agree that this defect can turn positive (a donor level) or negative (an acceptor level), and that it is stable at a charge of +1 and −1. A level counts here however deep it is, and needn't dope the crystal. The one level that can be compared is (+1/−1): r²SCAN+rVV10, HSE06 and DD-RSH-CAM put it 36%, 40% and 40% of the way up their gaps, and differ by 4% of the gap. These results aren't independent: the hybrids start from r²SCAN+rVV10's structures and spins, or from each other's, and try no other charge, and r²SCAN+rVV10 takes HSE06's band edges.", "formation_energy_from_the_elements_in_mid_gap": {"about": "The guest comes from its element at 0 K, and any atom that it replaces returns to its own, so no compound limits their chemical potentials. The Fermi level is in the middle of HSE06's gap, and each method has its own lowest charge there. The elements have r²SCAN's structures and magnetic orders in each method, but for weak moments and moves worth under 0.05 eV, and any change that r²SCAN found in a larger supercell is added in each. Unless it's noted otherwise, the r²SCAN and rev-vdW-DF2 values are VASP's, shifted by our DFT code's difference from it on single points in r²SCAN. The HSE06 value comes from the same code and supercells as its levels, with no dispersion forces. The rev-vdW-DF2 value comes from single points in VASP on r²SCAN's structures and spins, at each charge within 0.5 eV of the lowest in r²SCAN. HSE06's and rev-vdW-DF2's formation energies haven't been checked against measurements.", "r²SCAN+rVV10": {"program": "VASP, shifted towards our DFT code", "charge": -1, "energy_eV": -0.74}, "HSE06": {"program": "our DFT code", "charge": -1, "energy_eV": -0.86, "by_charge_with_fermi_level_at_valence_band_top_eV": {"+1": -1.42, "−1": 0.06}}, "rev-vdW-DF2": {"program": "VASP, shifted towards our DFT code", "charge": -1, "energy_eV": -0.61}, "agreement": {"on_the_sign": "they agree", "spread_eV": 0.25, "spread_as_percent_of_the_mean_size": 34}}, "explaining_quantities": {"about": "These are for the first supercell, and the charges that came out stable, except those whose energy is only an estimate. Each functional relaxes from the last one's structure, and stops once it's predicted to gain under 8 meV more (16 in r²SCAN, after its first step), so distances may be a few hundredths of an Å off its own minimum, or still the last one's. One k-point can split bonds that should be equal, by as much as 6% for a soft centre in a narrow gap, and so a splitting of that size doesn't show a real distortion. A guest's move off its site may be false too. Orbitals are Kohn–Sham ones at the supercell's one k-point, which misses the band edges, and count from that functional's own valence-band top with no correction for the cell's charge, so they aren't transition levels. The nearest atoms needn't all be bonded.", "host_band_edges_on_r²SCAN+rVV10's_structure_with_the_mean_potentials_aligned": {"r²SCAN+rVV10": {"valence_band_top_eV": 0.0, "conduction_band_bottom_eV": 1.45}, "HSE06": {"valence_band_top_eV": -0.23, "conduction_band_bottom_eV": 1.6}}, "host_static_permittivity_in_r²SCAN_principal_values": [11.1, 76.5, 126.2], "r²SCAN+rVV10": {"moments_and_shares": "within VASP's atomic spheres", "nearest_atoms_of_the_replaced_atom_Å": {"S": [2.53, 2.54, 2.55, 3.11, 3.13, 3.16]}, "by_charge": {"+1": {"nearest_atoms_Å": {"S": [2.09, 2.1, 2.14, 2.19], "Sb": [3.2, 3.34]}, "guest_off_its_site_Å": 0.73, "largest_move_of_a_host_atom_Å": 1.62, "the_cell's_moment_μB": 0, "highest_filled_orbital": {"eV": -0.12, "percent_on_the_guest": 0}, "lowest_empty_orbital": {"eV": 1.71, "percent_on_the_guest": 0}}, "-1": {"nearest_atoms_Å": {"S": [2.03, 2.04, 2.04, 3.73, 3.75], "Sb": [3.36]}, "guest_off_its_site_Å": 1.12, "largest_move_of_a_host_atom_Å": 0.19, "the_cell's_moment_μB": 0, "highest_filled_orbital": {"eV": -0.12, "percent_on_the_guest": 0}, "lowest_empty_orbital": {"eV": 1.81, "percent_on_the_guest": 1}}}}, "HSE06": {"moments_and_shares": "Hirshfeld's and Voronoi's, in our DFT code", "nearest_atoms_of_the_replaced_atom_Å": {"S": [2.51, 2.53, 2.53, 3.12]}, "by_charge": {"+1": {"nearest_atoms_Å": {"S": [2.08, 2.11, 2.14, 2.17]}, "guest_off_its_site_Å": 0.7, "largest_move_of_a_host_atom_Å": 1.69, "the_cell's_moment_μB": 0, "highest_filled_orbital": {"eV": -0.18, "percent_on_the_guest": 0}, "lowest_empty_orbital": {"eV": 2.21, "percent_on_the_guest": 0}}, "-1": {"nearest_atoms_Å": {"S": [2.02, 2.05, 2.05], "Sb": [3.37]}, "guest_off_its_site_Å": 1.09, "largest_move_of_a_host_atom_Å": 0.18, "the_cell's_moment_μB": 0, "highest_filled_orbital": {"eV": -0.17, "percent_on_the_guest": 0}, "lowest_empty_orbital": {"eV": 2.23, "percent_on_the_guest": 1}}}}, "DD-RSH-CAM": {"moments_and_shares": "Hirshfeld's and Voronoi's, in our DFT code", "nearest_atoms_of_the_replaced_atom_Å": {"S": [2.51, 2.53, 2.53, 3.12]}, "by_charge": {"+1": {"nearest_atoms_Å": {"S": [2.08, 2.1, 2.13, 2.17]}, "guest_off_its_site_Å": 0.71, "largest_move_of_a_host_atom_Å": 1.67, "the_cell's_moment_μB": 0, "highest_filled_orbital": {"eV": -0.19, "percent_on_the_guest": 0}, "lowest_empty_orbital": {"eV": 2.18, "percent_on_the_guest": 0}}, "-1": {"nearest_atoms_Å": {"S": [2.02, 2.05, 2.05], "Sb": [3.37]}, "guest_off_its_site_Å": 1.09, "largest_move_of_a_host_atom_Å": 0.19, "the_cell's_moment_μB": 0, "highest_filled_orbital": {"eV": -0.18, "percent_on_the_guest": 0}, "lowest_empty_orbital": {"eV": 2.21, "percent_on_the_guest": 1}}}}}, "structure": {"host": {"relaxed_in": "r²SCAN+rVV10", "relaxed_by": "our DFT code", "cell": {"a": 11.467, "b": 3.841, "c": 11.223}, "sites": [["Sb", "4c", 0.029, 0.25, 0.1735], ["Sb", "4c", 0.3524, 0.25, 0.9652], ["S", "4c", 0.0497, 0.25, 0.6223], ["S", "4c", 0.2047, 0.25, 0.3092], ["S", "4c", 0.3759, 0.25, 0.561]], "starting_structure": "a calculated one from the Materials Project"}, "defect_in_r²SCAN+rVV10": {"supercell_vectors_Å": [[0.0, 0.0, -11.223], [0.0, -11.467, 0.0], [-11.522, 0.0, 0.0]], "the_16_nearest_atoms_from_the_guest_by_charge_Å": {"+1": [["S", -1.51, -0.58, 1.32], ["S", -0.72, 1.66, -1.07], ["S", 1.43, 0.64, 1.46], ["S", 1.04, -1.12, -1.56], ["Sb", 1.21, 1.03, -2.77], ["Sb", 3.28, -0.54, 0.33], ["S", -0.75, -1.9, 2.71], ["S", -2.57, -1.36, -2.09], ["S", 3.31, 1.63, -1.13], ["Sb", -2.47, 1.02, -2.85], ["S", -0.6, -4.1, -0.02], ["Sb", 1.34, -0.79, 3.85], ["Sb", -0.59, 3.3, 2.51], ["Sb", -0.55, -2.35, -3.78], ["Sb", -4.54, -0.59, 0.03], ["S", 1.31, 4.41, 0.76]], "-1": [["S", -0.01, 0.96, -1.78], ["S", -1.76, -0.09, 1.03], ["S", 1.77, -0.09, 1.03], ["Sb", -0.01, 2.61, 2.11], ["S", 1.9, -2.0, -2.52], ["S", -1.92, -2.0, -2.52], ["S", -0.02, -2.98, 2.44], ["Sb", -3.74, -1.05, -0.24], ["Sb", 3.75, -1.05, -0.24], ["Sb", 1.9, 0.28, -3.48], ["Sb", -1.91, 0.28, -3.47], ["S", 1.9, 3.72, 0.32], ["S", -1.93, 3.72, 0.32], ["S", 3.79, 0.97, -1.75], ["S", -3.81, 0.97, -1.75], ["Sb", 1.85, -1.8, 3.62]]}}}, "notes": {"on all the methods": ["Charges from +1 to −1 were calculated, in a supercell of 60 atoms whose images lie 11.2 Å apart. There, at one mean-value k-point, away from Γ, VASP relaxed 56 defect structures with PBEsol, and then, with r²SCAN+rVV10, the best at each charge that the defect held. A relaxation stops, often at its first step in the second functional, once it is predicted to gain under 4 meV more in the first or 8 meV in the second (16 after its first step), and that gain is counted. One that runs out of steps may have up to 50 meV left. The size correction (after Kumagai and Oba) uses a static permittivity of 11 to 126 by axis. Of the structures in PBEsol, 24 began from random distortions on the reported site, at charges of +1 and −1, and five of these came to no usable end. Where PBEsol left other forms near the best there, the lowest few were relaxed in r²SCAN+rVV10 too. Last, three in PBEsol began from the best structure of a nearby charge. That stage, with its finds carried to nearby charges, lowered the first supercell's own state by 0.41 eV at +1. Each of two sites of Sb had its own search through the charges. The numbers here are for the site Sb1, on which the defect costs least in r²SCAN+rVV10, to within 0.05 eV, at a charge of +1.", "The levels on the other site are only for information, and are from r²SCAN+rVV10's energies in the first supercell, counted from HSE06's valence-band top. On Sb2 it costs 0.05 eV more in mid-gap, and has (+1/−1) at 0.46 eV.", "This Be has no valence electron left to give once the defect's charge is −1, so at +1 the further holes are on the host's atoms.", "Only the nearest neighbours are listed, so longer bonds may be left out.", "An element's sites are numbered in the order in which the structure lists them.", "Every value leaves out spin–orbit coupling, which in r²SCAN+rVV10 narrows the host's gap by 0.06 eV (4%).", "The host was relaxed with its symmetry kept. On a coarser k-mesh that both codes took, VASP's gap with the supercell's PAW files differs from our DFT code's in HSE06 by −0.042 eV (−2.3%), and in DD-RSH-CAM by −0.082 eV (−4.5%). The conduction-band bottom is set by our DFT code's gap, so depths below it from VASP's cells would change by as much against VASP's own.", "DD-RSH-CAM's share of exact exchange comes from the electronic permittivity in r²SCAN, and wasn't made self-consistent. Fitted to the screening in the random-phase approximation on r²SCAN's bands, its inverse range is 1.24 Å⁻¹.", "The search can still miss a lower structure. In 91 settled defects of a random sample, twelve further random starting structures at each charge that they held lowered the least energy at some Fermi level by over 0.1 eV in 11, in r²SCAN's first supercell. The median of those falls was 0.4 eV (17% of the gap), and the largest 1.9 eV. Counting unstable charges too, 27 of 424 states fell by over 0.1 eV. This record's values include no such further random structures.", "At a charge of +1, the stage with random starts replaced the search's earlier state, for a gain of under 0.5 eV. That earlier state didn't go on to any larger supercell or hybrid, where it could be the lower. ", "To scale any error here, 0.1 eV is 5.5% of this crystal's gap in HSE06. The tests and other runs of ours that the methods' notes cite mostly used earlier builds of the programs."], "on r²SCAN+rVV10": ["Aligned by the mean electrostatic potential, HSE06's valence-band top lies 0.23 eV below r²SCAN+rVV10's, and its conduction-band bottom 0.15 eV above r²SCAN+rVV10's, whose gap is 1.45 eV with the supercell's settings. Unless it is said below, a deep level stays put while those edges move, so its depth changes by that edge's shift.", "With r²SCAN+rVV10, VASP also relaxed the states that are stable or nearly so in a larger supercell, of 120 atoms whose images lie 16.0 Å apart, and corrected them likewise. That changed their energies by −0.05 eV at +1, +0.01 eV at 0 and −0.05 eV at −1. In that cell they and the perfect crystal were last relaxed with four k-points in place of one, which by itself changed their energies by up to 0.01 eV. The results include those changes, while the structures are the first cell's. Any other charge takes the change of the nearest one that was repeated. Counting from the valence-band top, the first cell alone gave (+1/−1) at 0.65 eV.", "The level (+1/−1) takes more than one electron at once (negative U), and there the charge 0 lies 0.65 eV higher by a hydrogen-like estimate.", "At a charge of −1, it has 3 S at 2.04 Å, where Sb had 3 S at 2.54 Å, and lies 1.1 Å off the site. At a charge of +1, it has 4 S at 2.09 to 2.19 Å, where Sb had 3 S at 2.54 Å, and lies 0.7 Å off the site, and one S atom has moved 1.6 Å towards the defect's site, and two S have formed a bond of 2.06 Å.", "The chemical potentials rest on energies at 0 K in r²SCAN+rVV10, by our DFT code, of the elements, the host and any competing phases, each relaxed within its symmetry and searched for lower magnetic states in small cells. Those phases were picked from lists of known and predicted crystals by earlier calculations and learned potentials' estimates, so one may have been missed. Unmeasured cells that seem to be only the host with a little of the guest weren't counted."], "on HSE06": ["Our DFT code then relaxed the perfect cell and three of the defect's structures in HSE06, on the same lattice but without dispersion forces. The perfect cell's atoms moved by up to 0.03 Å, which gained 0.14 eV, and the defect's structures were given the same moves beforehand. The valence-band top and the gap of 1.84 eV are HSE06's by our DFT code for the crystal's own cell, whose atoms were relaxed likewise, but on a k-mesh and with its symmetry kept. That widened the gap by 0.01 eV.", "At each structure's end our DFT code searched for a lower electronic state, with the net spin free. The atoms were held in that search, so it can miss a state that is lower only once they have moved. For the states that count it found none more than 0.03 eV lower.", "With r²SCAN+rVV10, VASP also relaxed the states that are stable or nearly so in a larger supercell, of 120 atoms whose images lie 16.0 Å apart, and corrected them likewise. That changed their energies by −0.05 eV at +1, +0.01 eV at 0 and −0.05 eV at −1. In that cell they and the perfect crystal were last relaxed with four k-points in place of one, which by itself changed their energies by up to 0.01 eV. HSE06 wasn't run in that cell, and its energies at those charges are given the same changes. Any other charge takes the change of the nearest one that was repeated.", "As the Fermi level rises through the gap, the defect's charge goes from +1 to −1. (+1/−1) lies 0.74 eV above the valence-band top and 1.10 eV below the conduction-band bottom. It takes more than one electron at once (negative U), and there the charge 0 lies 0.74 eV higher by a hydrogen-like estimate.", "Counting from the valence-band top, the study from r²SCAN+rVV10's energies, in HSE06's gap of 1.83 eV on r²SCAN's structure, has (+1/−1) at 0.65 eV.", "At a charge of −1, it has 3 S at 2.02 to 2.05 Å, where Sb had 3 S at 2.50 to 2.53 Å, and lies 1.1 Å off the site. At a charge of +1, it has 4 S at 2.08 to 2.17 Å, where Sb had 3 S at 2.50 to 2.53 Å, and lies 0.7 Å off the site, and one S atom has moved 1.7 Å towards the defect's site, and two S have formed a bond of 2.06 Å.", "The defect's own relaxation in HSE06 gained 0.08 eV at +1, 0.06 eV at 0 and 0.01 eV at −1."], "on DD-RSH-CAM": ["Our DFT code then relaxed the perfect cell and three of the defect's structures in DD-RSH-CAM, on the same lattice but without dispersion forces. The perfect cell's atoms moved by up to 0.03 Å, which gained 0.10 eV, and the defect's structures were given the same moves beforehand. The valence-band top and the gap of 1.81 eV are DD-RSH-CAM's by our DFT code for the crystal's own cell, whose atoms were relaxed likewise, but on a k-mesh and with its symmetry kept. That widened the gap by 0.01 eV. DD-RSH-CAM's share of exact exchange falls from 100% at short range to 9% at long range, which is the inverse of the crystal's electronic permittivity, and is half way between at 0.4 Å.", "At each structure's end our DFT code searched for a lower electronic state, with the net spin free. The atoms were held in that search, so it can miss a state that is lower only once they have moved. For the states that count it found none more than 0.03 eV lower.", "With r²SCAN+rVV10, VASP also relaxed the states that are stable or nearly so in a larger supercell, of 120 atoms whose images lie 16.0 Å apart, and corrected them likewise. That changed their energies by −0.05 eV at +1, +0.01 eV at 0 and −0.05 eV at −1. In that cell they and the perfect crystal were last relaxed with four k-points in place of one, which by itself changed their energies by up to 0.01 eV. DD-RSH-CAM wasn't run in that cell, and its energies at those charges are given the same changes. Any other charge takes the change of the nearest one that was repeated.", "As the Fermi level rises through the gap, the defect's charge goes from +1 to −1. (+1/−1) lies 0.73 eV above the valence-band top and 1.09 eV below the conduction-band bottom. It takes more than one electron at once (negative U), and there the charge 0 lies 0.72 eV higher by a hydrogen-like estimate.", "Counting from the valence-band top, the study from r²SCAN+rVV10's energies, in HSE06's gap of 1.8 eV, has (+1/−1) at 0.65 eV. That puts (+1/−1) 1.17 eV below HSE06's conduction-band bottom.", "At a charge of −1, it has 3 S at 2.02 to 2.05 Å, where Sb had 3 S at 2.50 to 2.53 Å, and lies 1.1 Å off the site. At a charge of +1, it has 4 S at 2.08 to 2.17 Å, where Sb had 3 S at 2.50 to 2.53 Å, and lies 0.7 Å off the site, and one S atom has moved 1.7 Å towards the defect's site, and two S have formed a bond of 2.05 Å.", "The defect's own relaxation in DD-RSH-CAM gained 0.05 eV at +1, 0.04 eV at 0 and 0.01 eV at −1."]}, "run_times": ["HSE06 single point, with a search for lower states, in our DFT code (60 atoms): 132 s on 8 vCPUs (AMD EPYC).", "HSE06 relaxation, with a search for lower states, in our DFT code (60 atoms): 11 s on one H100.", "HSE06 band edges of the host in our DFT code, 2 runs (20 atoms): 21 to 49 s each on 16 vCPUs (AMD EPYC, Intel Xeon).", "HSE06 relaxation of the host's own cell in our DFT code (20 atoms): 162 s on 8 vCPUs (Intel Xeon).", "HSE06 relaxation, with a search for lower states, in our DFT code, 3 runs (60 atoms): 253 to 1,579 s each on 8 vCPUs (Intel Xeon).", "DD-RSH-CAM single point, with a search for lower states, in our DFT code (60 atoms): 189 s on 8 vCPUs (AMD EPYC).", "DD-RSH-CAM relaxation, with a search for lower states, in our DFT code, 4 runs (60 atoms): 157 to 840 s each on 8 vCPUs (AMD EPYC, Intel Xeon).", "DD-RSH-CAM band edges of the host in our DFT code, 2 runs (20 atoms): 25 to 55 s each on 16 vCPUs (AMD EPYC, Intel Xeon).", "DD-RSH-CAM relaxation of the host's own cell in our DFT code (20 atoms): 129 s on 8 vCPUs (AMD EPYC).", "HSE06 single point of a reference in our DFT code, 2 runs (2 atoms): 12 to 18 s each on 8 vCPUs (AMD EPYC).", "r²SCAN+rVV10 single point, with a search for lower states, in our DFT code, 3 runs (60 atoms): 60 to 120 s each on 8 vCPUs (Intel Xeon).", "r²SCAN+rVV10 single point of a reference in our DFT code, 2 runs (2 atoms): 4 to 6 s each on 8 vCPUs (Intel Xeon)."]}